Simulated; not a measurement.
{"formula": "CaGa2Se4", "space_group": "I422", "property": "point defect", "of": {"defect": "Ca vacancy"}, "method": {"name": "r²SCAN+rVV10 supercell at one k-point, searched from several starting structures in PBEsol, corrected for its size, and set against HSE06's band edges", "program": "VASP 6.6.1, with our DFT code for the band edges and the permittivity, and pydefect 0.10.1 for the correction", "known_error": "This sort of defect wasn't checked systematically, but donors' levels deeper than 0.1 eV were 0.4 eV from measured ones on average, and anion vacancies' 0.6 eV, and localised holes were up to 0.8 eV too deep; formation energies were 0.5 eV off for Schottky and Frenkel pairs, nearly all in halides, and a like calculation of neutral oxygen vacancies was 0.8 eV off."}, "notes": ["Charges from +4 to −2 were calculated, in a supercell of 56 atoms whose images lie 12.3 Å apart. There, at one mean-value k-point, away from Γ, VASP relaxed 33 defect structures with PBEsol, and then, with r²SCAN+rVV10, the best at each charge that the defect held. A relaxation stops, often at its first step in the second functional, once it is predicted to gain under 4 meV more in the first or 8 meV in the second, and that gain is counted. One that runs out of steps may have up to 50 meV left. The size correction (after Kumagai and Oba) uses a static permittivity of 11.6 to 18.2 by axis.", "The remaining notes are on the crystal's structure and ground state.", "The gap in r²SCAN+rVV10 is typically 20 to 30% too narrow, by our tests."], "caution": "Some of these results are doubtful; see the notes after them.", "values": {"host_band_gap_eV": 2.63, "stable_charges": [0, -1, -2], "transition_levels": [{"charges": "0/-1", "above_valence_band_eV": 0.45, "below_conduction_band_eV": 2.18}, {"charges": "-1/-2", "above_valence_band_eV": 0.64, "below_conduction_band_eV": 1.99}], "formation_energy_with_fermi_level_at_valence_band_top_eV": {"0": 1.88, "-1": 2.33, "-2": 2.96}, "formation_energy_with_fermi_level_in_mid_gap_eV": 0.34, "growth_for_these_energies": {"favours_the_defect": "most", "chemical_potentials_from_elements_at_0_K_eV": {"Ca": -4.67}, "in_equilibrium_with": ["the phases into which the crystal would decompose, in its place", "elemental Se", "solid CaSe from the Materials Project"]}, "opposite_growth": {"chemical_potentials_from_elements_at_0_K_eV": {"Ca": -3.91}, "in_equilibrium_with": ["the phases into which the crystal would decompose, in its place", "solid CaSe from the Materials Project", "solid Ga₂Se₃ from the Materials Project", "solid GaSe from the Materials Project"], "adds_to_formation_energy_eV": 0.77}, "unpaired_electrons": {"0": 0, "-1": 1, "-2": 0}}, "structure": {"cell": {"a": 7.487, "c": 6.196}, "sites": [["Ca", "2a", 0, 0, 0], ["Ga", "4c", 0, 0.5, 0], ["Se", "8j", 0.1749, 0.6749, 0.25]], "relaxed_in": "r²SCAN+rVV10", "starting_structure": "a calculated one from the Alexandria database"}, "ground_state": {"method": "r²SCAN+rVV10", "program": "our DFT code", "energy_above_hull_meV_per_atom": 34, "magnetic_order": "none"}, "notes_on_the_results": {"notes": ["Aligned by the mean electrostatic potential, HSE06's valence-band top lies 0.27 eV below r²SCAN+rVV10's, and its conduction-band bottom 0.32 eV above r²SCAN+rVV10's, whose gap is 2.04 eV with the supercell's settings. Unless it is said below, a deep level stays put while those edges move, so its depth changes by that edge's shift.", "At the level (−1/−2) the hole is localised on a single Se (one with 1 Ca and 2 Ga neighbours), though it is at the point of spreading. Its energy is taken from the orbital that it empties, in the distorted cell with that orbital filled, since r²SCAN would spread it out, and moves with the valence-band top from r²SCAN to HSE06. In our tests holes that spread this far over their neighbours came out 0.2 to 0.3 eV too deep in a cell of the usual size.", "At a charge of −2, its 8 nearest Se (at first 3.17 Å away) move about 0.05 Å outwards, and its 4 nearest Ga (at first 3.74 Å away) move about 0.1 Å inwards. At a charge of 0, one Se atom nearby moves 1.6 Å, and then has 1 Se at 2.45 Å and 2 Ga at 2.56 to 2.58 Å. At a charge of −1 the defect has the localised hole. 47% of its orbital is on one Se, with 21% in all on three more Se nearby. The first Se's 2 bonds to Ga, of 2.39 Å, lengthen by 0.05 Å, and its bond to Ca, of 3.11 Å, lengthens by 0.20 Å.", "These energies put the crystal 25 meV per atom above its competing phases of other formulas, which is within the functional's error, so it is taken as level with them, which narrows the chemical potentials' range or fixes them.", "The following capture's numbers are only for information, and aren't settled, since the carrier is loosely trapped, and in GaN such a one's emission came out 0.8 eV too low. At a charge of −1 the defect can capture an electron from the conduction-band bottom, which frees 1.99 eV. The atoms then move, by 3.4 amu^½ Å in mass-weighted distance, and give 0.31 eV to phonons, so the emission peaks at 1.68 eV. Of that relaxation, 0.12 eV is the correction for the cell's size, mostly for the ions' polarisation beyond it. The motion and its forces are only those within the cell. By the forces that set off that motion, the phonons' mean energy is 23 meV, and so the Huang–Rhys factor is 14. That makes the band 0.20 eV wide at half its height in the cold, and 0.31 eV at 300 K. The two states' parabolas cross 2.3 eV up, which is the classical barrier to capture without light. Any error in HSE06's gap passes into these energies.", "At a charge of +4, +2, +1 and 0 at least one starting structure didn't settle, or rearranged the whole cell, and is left out. At a charge of 0 or above, the vacancy's holes can bond the anions around it in many ways. So further starting structures brought those anions together, or moved one towards the empty site. The most promising new structures, if any, were also relaxed in r²SCAN+rVV10, and count where it finds them clearly lower. A still lower one isn't ruled out.", "With the Fermi level less than 1.14 eV below the conduction-band bottom its energy is below zero, so it would form until it had pushed the Fermi level back.", "The charge −1 is stable by only 0.10 eV, which is within this method's error, so it may not be stable at all. Only the nearest neighbours are listed, so longer bonds may be left out. HSE06 often makes so wide a gap too narrow, by a few tenths of an eV or, in the widest, by over 2 eV, so levels may lie further from one edge or both than is given, and one just inside the true gap may be missed. The edges' error also passes into the formation energies of charged states, and of those with a shallow or localised carrier.", "The remaining notes are on the crystal's structure and ground state.", "The crystal lies 34 meV per atom above another structure of this formula, a measured one (COD 1537523) in space group Fddd."]}, "run_times": {"this_property": ["Our DFT code, r²SCAN single point, 2 runs (7 atoms): 6 s (45 k-points) and 11 s (6×6×6 k-mesh) on 4 vCPUs (AMD EPYC).", "Our DFT code, r²SCAN single point with band energies, 4 runs (7 atoms): from 4 s (5×5×5 k-mesh, bands at 4 k-points) to 14 s (45 k-points, bands at 61 k-points) on 4 vCPUs (AMD EPYC), summing to 35 s.", "Our DFT code, HSE06 single point with band energies (7 atoms, 45 k-points, bands at 6 k-points): 69 s on 16 vCPUs (Intel Xeon).", "Our DFT code, r²SCAN DFPT Γ-point phonons, permittivity and Born charges with their ground state (7 atoms, 5×5×5 k-mesh, further k-points of its own for the field's response): 53 s on 16 vCPUs (Intel Xeon).", "pydefect, finite-size charge corrections, 36 runs: 2 to 4 s each on 4 vCPUs, summing to 82 s.", "Its runs, timed or not, include those on the perfect crystal, and any on an element, but not those behind its hull of competing phases."]}}